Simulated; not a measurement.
{"formula": "RbTl2CdF5", "space_group": "Immm", "property": "spin–orbit splittings at the band edges", "method": {"name": "r²SCAN with spin–orbit coupling", "program": "dft", "known_error": "In our tests on 11 semiconductors with no atom heavier than tellurium, r²SCAN's split-off energies were typically 5% under the measured ones (in Carrier and Wei, arXiv:cond-mat/0403409), while its gaps are usually too narrow, and its spin splittings have had only one test against measurement (Sakano et al., arXiv:1205.3005)."}, "notes": ["The bands, and so the gap, were made self-consistent with spin–orbit coupling, with no atom moved.", "The crystal has an inversion, which with time reversal keeps every level twofold, so no band's spins are split.", "Coordinates of k are in the reciprocal axes of the conventional cell.", "The remaining notes are on the crystal's structure and ground state.", "Without spin–orbit coupling, the gap in r²SCAN of a halide of Tl or Pb is typically about 10% too narrow.", "With spin–orbit coupling a gap in r²SCAN is usually too narrow, so it needn't be nearer the real one than the gap without."], "structure": {"cell": {"a": 4.347, "b": 6.292, "c": 13.065}, "sites": [["Rb", "2a", 0, 0, 0], ["Tl", "4j", 0.5, 0, 0.2824], ["Cd", "2c", 0.5, 0.5, 0], ["F", "2d", 0.5, 0, 0.5], ["F", "8l", 0, 0.2476, 0.3775]], "relaxed_in": "r²SCAN", "starting_structure": "a calculated one from the Alexandria database"}, "values": {"r²SCAN_gap_without_the_coupling_eV": 3.68, "r²SCAN_gap_with_the_coupling_eV": 3.57, "valence_top_at": "zone-boundary point k = (0.5, 0.5, 0)", "conduction_bottom_at": "zone-boundary point k = (0.5, 0.5, 0)", "valence_spin_splitting_meV": 0, "valence_spin_splitting_coefficient_α_eV_Å": 0, "conduction_spin_splitting_meV": 0, "conduction_spin_splitting_coefficient_α_eV_Å": 0}, "ground_state": {"method": "r²SCAN", "program": "dft", "energy_above_hull_meV_per_atom": 49, "magnetic_order": "none"}, "notes_on_the_results": {"notes": ["Without the coupling, neither edge is a threefold level that lies clear of the other bands, so no split-off energy is given."]}, "run_times": {"this_property": ["r²SCAN+SOC single point with band energies (9 atoms, 48 k-points, with a search for the band edges over many further k-points): 7 s on 16 vCPUs (Intel Xeon)."]}}